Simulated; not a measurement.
{"formula": "TaNiB2", "space_group": "Pnma", "property": "phonon spectrum", "method": {"name": "harmonic phonons by finite displacements in r²SCAN", "program": "The DFT code for the forces and phonopy 4.13 for the interpolation, with our own scripts for the force constants and sums", "known_error": "In our tests on crystals that r²SCAN makes metals without moments, the entropy at 298 K was typically 2% from the measured one and at worst 13% too low (13 crystals), the highest optical frequency at Γ, without any longitudinal shift, typically 4% and at worst 14% (14), and the zone's boundary wasn't tested."}, "notes": ["The force constants are from frozen waves at 12 distinct wavevectors, on a superlattice that is at least 11 Å across.", "The electrons are smeared by 0.15 eV, which weakens any anomaly that comes from the Fermi surface.", "The sums over the modes are given whether or not the crystal survives to each temperature, and leave out anharmonicity, thermal expansion and the electrons' part.", "The k-points can move a metal's low modes far: in our tests a denser mesh raised one by half in one metal, and made a large imaginary one real in another.", "An instability that the Fermi surface causes between the calculated wavevectors could be missed, as could a weak one to a uniform strain.", "The Debye temperature is that of a Debye spectrum with the same mean frequency, and can lie far from the usual one, which rests on the sound waves.", "The dispersion's lines are in the reciprocal axes of the conventional cell, and run from Γ up to the wave that doubles the primitive cell. A point with * is interpolated, which is least sure for the lowest branches, and can make a real mode imaginary.", "Wavevectors q are in the reciprocal axes of the conventional cell.", "The values leave out spin–orbit coupling."], "structure": {"cell": {"a": 5.992, "b": 3.108, "c": 8.132}, "sites": [["Ta", "4c", 0.133, 0.25, 0.1327], ["Ni", "4c", 0.0005, 0.25, 0.6159], ["B", "4c", 0.1715, 0.25, 0.8318], ["B", "4c", 0.241, 0.25, 0.4243]], "relaxed_in": "r²SCAN", "starting_structure": "a measured one from the Crystallography Open Database"}, "values": {"has_imaginary_modes": false, "highest_frequency_cm-1": 776, "optical_frequencies_at_gamma_cm-1": [112, 114, 132, 138, 144, 145, 156, 157, 179, 189, 197, 210, 212, 235, 247, 250, 253, 259, 261, 302, 311, 428, 436, 441, 443, 494, 506, 524, 548, 550, 554, 559, 561, 589, 595, 598, 633, 710, 723, 729, 731, 747, 758, 758, 758], "frequencies_at_zone_boundary_cm-1": {"q = (0, 0, 1/2)": [72, 72, 87, 87, 123, 123, 128, 128, 154, 154, 162, 162, 195, 195, 218, 218, 232, 232, 249, 249, 259, 259, 311, 311, 435, 435, 439, 439, 509, 509, 528, 528, 553, 553, 563, 563, 585, 585, 623, 623, 716, 716, 731, 731, 750, 750, 759, 759], "q = (1/2, 0, 0)": [92, 92, 107, 107, 125, 125, 138, 138, 145, 145, 174, 174, 196, 196, 214, 214, 234, 234, 252, 252, 253, 253, 306, 306, 431, 431, 444, 444, 501, 501, 521, 521, 549, 549, 565, 565, 591, 591, 612, 612, 717, 717, 728, 728, 738, 738, 766, 766], "q = (1/2, 0, 1/2)": [112, 112, 116, 116, 126, 126, 138, 138, 139, 139, 163, 163, 196, 196, 208, 208, 237, 237, 254, 254, 254, 254, 306, 306, 434, 434, 441, 441, 512, 512, 516, 516, 542, 542, 565, 565, 595, 595, 612, 612, 718, 718, 726, 726, 740, 740, 765, 765], "q = (0, 1/2, 1/2)": [118, 118, 150, 150, 150, 150, 155, 155, 168, 168, 174, 174, 198, 198, 210, 210, 234, 234, 262, 262, 283, 283, 286, 286, 534, 534, 535, 535, 541, 541, 543, 543, 556, 556, 564, 564, 630, 630, 630, 630, 678, 678, 698, 698, 752, 752, 768, 768], "q = (0, 1/2, 0)": [119, 119, 144, 144, 149, 149, 156, 156, 170, 170, 178, 178, 200, 200, 206, 206, 234, 234, 261, 261, 282, 282, 287, 287, 530, 530, 532, 532, 537, 537, 546, 546, 555, 555, 571, 571, 629, 629, 632, 632, 682, 682, 694, 694, 754, 754, 768, 768], "q = (1/2, 1/2, 0)": [125, 125, 125, 125, 150, 150, 150, 150, 172, 172, 172, 172, 197, 197, 197, 197, 240, 240, 240, 240, 284, 284, 284, 284, 528, 528, 528, 528, 543, 543, 543, 543, 567, 567, 567, 567, 629, 629, 629, 629, 693, 693, 693, 693, 764, 764, 764, 764], "q = (1/2, 1/2, 1/2)": [126, 126, 126, 126, 152, 152, 152, 152, 168, 168, 168, 168, 200, 200, 200, 200, 240, 240, 240, 240, 284, 284, 284, 284, 532, 532, 532, 532, 542, 542, 542, 542, 563, 563, 563, 563, 630, 630, 630, 630, 693, 693, 693, 693, 763, 763, 763, 763]}, "dispersion_cm-1": {"(ζ, 0, 0)": {"ζ = 0": [0, 0, 0, 112, 114, 132, 138, 144, 145, 156, 157, 179, 189, 197, 210, 212, 235, 247, 250, 253, 259, 261, 302, 311, 428, 436, 441, 443, 494, 506, 524, 548, 550, 554, 559, 561, 589, 595, 598, 633, 710, 723, 729, 731, 747, 758, 758, 758], "ζ = 1/4*": [50, 59, 88, 115, 119, 130, 134, 139, 145, 150, 165, 179, 192, 197, 210, 215, 229, 250, 252, 252, 252, 258, 302, 310, 429, 434, 443, 444, 496, 504, 526, 533, 541, 552, 565, 567, 591, 593, 599, 626, 712, 722, 728, 730, 741, 746, 763, 765], "ζ = 1/2": [92, 92, 107, 107, 125, 125, 138, 138, 145, 145, 174, 174, 196, 196, 214, 214, 234, 234, 252, 252, 253, 253, 306, 306, 431, 431, 444, 444, 501, 501, 521, 521, 549, 549, 565, 565, 591, 591, 612, 612, 717, 717, 728, 728, 738, 738, 766, 766]}, "(0, ζ, 0)": {"ζ = 0": [0, 0, 0, 112, 114, 132, 138, 144, 145, 156, 157, 179, 189, 197, 210, 212, 235, 247, 250, 253, 259, 261, 302, 311, 428, 436, 441, 443, 494, 506, 524, 548, 550, 554, 559, 561, 589, 595, 598, 633, 710, 723, 729, 731, 747, 758, 758, 758], "ζ = 1/4": [105, 107, 122, 123, 133, 139, 143, 144, 154, 157, 161, 172, 200, 202, 204, 212, 228, 236, 254, 260, 266, 277, 297, 304, 495, 506, 511, 513, 520, 535, 537, 538, 543, 554, 555, 556, 586, 586, 589, 615, 690, 698, 702, 711, 762, 765, 771, 774], "ζ = 1/2": [119, 119, 144, 144, 149, 149, 156, 156, 170, 170, 178, 178, 200, 200, 206, 206, 234, 234, 261, 261, 282, 282, 287, 287, 530, 530, 532, 532, 537, 537, 546, 546, 555, 555, 571, 571, 629, 629, 632, 632, 682, 682, 694, 694, 754, 754, 768, 768]}, "(0, 0, ζ)": {"ζ = 0": [0, 0, 0, 112, 114, 132, 138, 144, 145, 156, 157, 179, 189, 197, 210, 212, 235, 247, 250, 253, 259, 261, 302, 311, 428, 436, 441, 443, 494, 506, 524, 548, 550, 554, 559, 561, 589, 595, 598, 633, 710, 723, 729, 731, 747, 758, 758, 758], "ζ = 1/4*": [38, 46, 70, 98, 117, 121, 135, 143, 150, 156, 158, 172, 191, 196, 211, 216, 234, 243, 248, 250, 259, 260, 306, 312, 430, 437, 440, 442, 498, 513, 520, 543, 550, 554, 560, 562, 586, 587, 611, 630, 712, 720, 730, 731, 748, 754, 758, 759], "ζ = 1/2": [72, 72, 87, 87, 123, 123, 128, 128, 154, 154, 162, 162, 195, 195, 218, 218, 232, 232, 249, 249, 259, 259, 311, 311, 435, 435, 439, 439, 509, 509, 528, 528, 553, 553, 563, 563, 585, 585, 623, 623, 716, 716, 731, 731, 750, 750, 759, 759]}}, "density_of_states": {"bin_width_cm-1": 40, "percent_of_modes": [0, 1, 5, 13, 9, 9, 8, 5, 0, 0, 1, 2, 4, 14, 7, 5, 0, 7, 3, 6]}, "mean_frequency_cm-1": 400, "mean_frequency_by_element_cm-1": {"Ta": 152, "Ni": 248, "B": 600}, "debye_temperature_of_the_mean_frequency_K": 767, "widest_gap_cm-1": 115, "branch_groups": [{"branches": 12, "range_cm-1": [0, 180], "kinetic_energy_percent": {"Ta": 89}}, {"branches": 4, "range_cm-1": [189, 219], "kinetic_energy_percent": {"Ni": 77, "Ta": 21}}, {"branches": 8, "range_cm-1": [226, 313], "kinetic_energy_percent": {"Ni": 91}}, {"branches": 12, "range_cm-1": [428, 574], "kinetic_energy_percent": {"B": 97}}, {"branches": 4, "range_cm-1": [580, 633], "kinetic_energy_percent": {"B": 97}}, {"branches": 4, "range_cm-1": [678, 731], "kinetic_energy_percent": {"B": 98}}, {"branches": 4, "range_cm-1": [738, 776], "kinetic_energy_percent": {"B": 99}}], "zero_point_energy_meV_per_atom": 74.4, "vibrational_free_energy_meV_per_atom": {"50 K": 74, "100 K": 73, "200 K": 65, "298 K": 51, "600 K": -29, "1000 K": -188}, "vibrational_entropy_J_per_K_mol_atoms": {"50 K": 0.8, "100 K": 4.0, "200 K": 11.2, "298 K": 17.5, "600 K": 32.0, "1000 K": 44.0}, "isochoric_heat_capacity_J_per_K_mol_atoms": {"50 K": 2.3, "100 K": 7.2, "200 K": 13.8, "298 K": 18.0, "600 K": 22.7, "1000 K": 24.1}, "isochoric_specific_heat_at_298_K_J_per_g_K": 0.275, "mean_on_site_force_constant_N_per_m": {"Ta": 279, "Ni": 238, "B": 238}, "rms_displacement_along_one_axis_at_298_K_Å": {"Ta": 0.048, "Ni": 0.055, "B": 0.061}, "rms_displacement_along_one_axis_at_0_K_Å": {"Ta": 0.026, "Ni": 0.036, "B": 0.053}, "rms_displacement_by_axis_at_298_K_Å": {"Ta": {"a": 0.051, "b": 0.046, "c": 0.047}, "Ni": {"a": 0.052, "b": 0.06, "c": 0.051}, "B": {"a": 0.062, "b": 0.059, "c": 0.062}}}, "ground_state": {"method": "r²SCAN", "program": "dft", "energy_above_hull_meV_per_atom": 0, "magnetic_order": "none"}, "notes_on_the_results": {"notes": ["The zone's boundary is listed only where a wave doubles the cell. The softest mode there has 74% of its kinetic energy on Ta and 19% on Ni, and moves the atoms mostly along a. Ta moves furthest."]}, "run_times": {"this_property": ["r²SCAN single point, 89 runs: from 13 s (16 atoms, 576 k-points) to 3.0 min (64 atoms, 144 k-points) on 16 vCPUs, summing to 1.9 h.", "phonopy, phonon spectrum and thermal properties from given force constants (16 atoms): 2 s on 4 vCPUs (Intel Xeon).", "phonopy, phonon density of states from given force constants (16 atoms): 2 s on 4 vCPUs (Intel Xeon).", "phonopy, phonon dispersion from given force constants (16 atoms): 1 s on 4 vCPUs (Intel Xeon).", "Together these used 30 vCPU-hours."]}}